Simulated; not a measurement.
{"formula": "Pu2ICl3", "space_group": "C2/m", "property": "magnetic ground state among collinear orders", "method": {"name": "r²SCAN+U (U = 1 eV on Pu)", "program": "dft", "known_error": "Our tests don't give its error for the magnetic order of a compound of Np or Pu, and it can choose the wrong order, or give one to a crystal that really has none."}, "notes": ["The moments are spins alone, and a site's is that within a sphere whose radius is about 0.4 of its atom's shortest bond.", "A label such as Pu1 counts that element's sites, in the structure's order.", "The values with spin–orbit coupling rest on a further run, with no atom moved and the spins started along c. All the others leave it out. A small change in an actinide's spin doesn't show that the coupling matters little.", "In our tests, r²SCAN+U put plutonium's dihalides, Pu₂Cl₅ and Pu₂Br₅ 40 to 110 meV per atom below mixtures of the metal and the trihalide. That is doubtful, since a study of the phase diagram of Pu and PuCl₃ found no lower chloride (Los Alamos report LADC-5728).", "The moments on plutonium are the spins alone, without the orbital moment, which opposes the spin and is usually as large or larger. The real moments on plutonium, and their order, may be quite different, or they may vanish. With five 5f electrons plutonium's real moment is about 1 μB at most, and with six it is zero, so a larger spin here doesn't mean a larger real moment.", "The ground state's two gaps alone don't show whether spin–orbit coupling has inverted the bands.", "With spin–orbit coupling a gap in r²SCAN+U is usually too narrow, unless the bands are inverted, so it needn't be nearer the real one than the gap without."], "caution": "Some of these results are doubtful; see the notes after them.", "structure": {"cell": {"a": 18.074, "b": 4.476, "c": 14.282, "beta": 126.11}, "sites": [["Pu", "4i", 0.1227, 0, 0.4417], ["Pu", "4i", 0.363, 0, 0.1431], ["I", "4i", 0.1025, 0, 0.6697], ["Cl", "4i", 0.1652, 0, 0.0005], ["Cl", "4i", 0.2681, 0, 0.4133], ["Cl", "4i", 0.4432, 0, 0.7219]], "relaxed_in": "r²SCAN+U (U = 1 eV on Pu)", "starting_structure": "a calculated one from the Alexandria database"}, "values": {"magnetic_order": "ferromagnetic", "kind_of_order_is_decided_in_this_method": true, "net_moment_μB_per_formula_unit": 12.0, "magnetisation_T": 0.6, "site_moments_μB": {"Pu1": 5.49, "Pu2": 5.45}, "with_spin_orbit": {"sizes_of_spin_moments_μB": {"Pu": 5.3}, "net_spin_moment_μB_per_formula_unit": 11.73}, "without_it_on_the_same_k_points": {"sizes_of_spin_moments_μB": {"Pu": 5.47}, "net_spin_moment_μB_per_formula_unit": 12.0}, "list_of_orders": [{"order": "parallel spins", "energy_meV_per_magnetic_atom": 0}, {"order": "spins opposed in none of the Pu2–Pu2 pairs at 4.33 Å, half of the Pu1–Pu1 pairs at 4.47 Å, none of the Pu1–Pu2 pairs at 4.65 Å, none of the Pu1–Pu1 pairs at 5.58 Å and none of the Pu1–Pu2 pairs at 6.20 Å", "energy_meV_per_magnetic_atom": 3.9}, {"order": "spins opposed in none of the Pu2–Pu2 pairs at 4.33 Å, none of the Pu1–Pu1 pairs at 4.47 Å, none of the Pu1–Pu2 pairs at 4.65 Å, all of the Pu1–Pu1 pairs at 5.58 Å and all of the Pu1–Pu2 pairs at 6.20 Å", "energy_meV_per_magnetic_atom": 4.4}, {"order": "spins opposed in all of the Pu2–Pu2 pairs at 4.33 Å, none of the Pu1–Pu1 pairs at 4.47 Å, none of the Pu1–Pu2 pairs at 4.65 Å, none of the Pu1–Pu1 pairs at 5.58 Å and none of the Pu1–Pu2 pairs at 6.20 Å", "energy_meV_per_magnetic_atom": 6.3}]}, "ground_state": {"method": "r²SCAN+U", "program": "dft", "energy_above_hull_meV_per_atom": 32}, "notes_on_the_results": {"notes": ["By their coarse meshes of k-points, the list's energies can be several meV off.", "The lowest calculated mixture of competing phases rests on the fitted energy of Pu, with which that metal's compounds can be off by 1 eV for each of its atoms. Alloys and other metal-rich compounds of Pu are left out in r²SCAN+U, and one of them might lower the mixture.", "This is the lowest state found from 20 collinear starts. The list's distances and energies, per Pu, are from rougher runs with fewer k-points, on the structure relaxed from parallel spins. With the two compared states relaxed and with the full k-points, the best other state lies 3.8 meV per Pu higher. The list leaves out further states, from +7.7 up.", "The electrons with a U may settle in several states, and this is the lowest that a search found in this cell."]}}